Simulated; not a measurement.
{"formula": "Sr6Y2Al4O15", "space_group": "C2", "property": "point defect", "of": {"defect": "Y on Sr's site", "site": ["Sr", "2b", 0, 0.9351, 0.5]}, "method": {"name": "DD-RSH-CAM supercell at one k-point, with the atoms held where r²SCAN left them after a search in PBEsol, and corrected for its size", "program": "VASP 6.6.1, with our DFT code for the band gap and the permittivities, and pydefect 0.10.1 for the correction", "known_error": "This sort of defect wasn't checked systematically, but donors' levels deeper than 0.1 eV were 0.4 eV from measured ones on average, and anion vacancies' 0.2 eV."}, "notes": ["This Y has its usual valence at a charge of +1, so at −1 the last electrons may be trapped on the host's atoms beside it. Only the nearest neighbours are listed, so longer bonds may be left out.", "In our tests on nine oxides of Zn, Cd or main-group metals, DD-RSH-CAM's gap was always wider than the measured one, by 0.7 eV on average. So this gap may be too wide, and levels may lie nearer one edge or both than is given.", "The remaining notes are on the crystal's structure and ground state.", "The gap in r²SCAN is typically 20 to 30% too narrow, by our tests."], "caution": "Some of these results are doubtful; see the notes after them.", "values": {"host_band_gap_eV": 7.47, "stable_charges": null, "transition_levels": [{"charges": "+1/-1", "above_valence_band_eV": null, "below_conduction_band_eV": null}]}, "structure": {"cell": {"a": 17.58, "b": 5.733, "c": 7.697, "beta": 90.75}, "sites": [["Sr", "2a", 0, 0, 0], ["Sr", "2b", 0, 0.9351, 0.5], ["Sr", "4c", 0.1591, 0.5644, 0.9671], ["Sr", "4c", 0.1733, 0.5451, 0.5042], ["Y", "4c", 0.157, 0.0404, 0.2463], ["Al", "4c", 0.0131, 0.5004, 0.2267], ["Al", "4c", 0.1907, 0.0521, 0.7561], ["O", "2a", 0, 0.5037, 0], ["O", "4c", 0.0432, 0.2159, 0.272], ["O", "4c", 0.0706, 0.6136, 0.6918], ["O", "4c", 0.0883, 0.7039, 0.2589], ["O", "4c", 0.1371, 0.0324, 0.9481], ["O", "4c", 0.1592, 0.0398, 0.5372], ["O", "4c", 0.2399, 0.3199, 0.7667], ["O", "4c", 0.2393, 0.3293, 0.2269]], "relaxed_in": "r²SCAN", "starting_structure": "a calculated one from the Materials Project"}, "ground_state": {"method": "r²SCAN", "program": "our DFT code", "energy_above_hull_meV_per_atom": 0, "magnetic_order": "none"}, "notes_on_the_results": {"notes": ["Charges from +1 to −1 were calculated, in a supercell of 81 atoms whose images lie 9.6 Å apart. There, at one k-point, VASP relaxed eleven defect structures with PBEsol, and then, with r²SCAN, the best at each charge that the defect held. A relaxation stops, often at its first step in the second functional, once it is predicted to gain under 4 meV more in the first or 8 meV in the second, and that gain is counted. One that runs out of steps may have up to 50 meV left. The size correction (after Kumagai and Oba) uses a static permittivity of 12 to 21 by axis. Of three sites it is on the one that is lowest at a charge of +1, by 0.18 and 0.47 eV in PBEsol. Its other charges were started only there, and on another site its levels may differ. Of the four sites that Sr has, only three were calculated.", "VASP then ran DD-RSH-CAM on two of the defect's structures and on the perfect cell, with the atoms held. Those are the states that were stable in r²SCAN or might become so, and the hybrid hasn't tested any other charge. The valence-band top is the perfect cell's highest level, moved by r²SCAN's step from its k-point to the true top, and the gap of 7.5 eV is DD-RSH-CAM's by our DFT code. DD-RSH-CAM's share of exact exchange falls from 100% at short range to 31% at long range, which is the inverse of the crystal's electronic permittivity, and is half way between at 0.3 Å.", "As the Fermi level rises through the gap, the defect's charge seems to go from +1 to −1. (+1/−1) isn't settled: at a charge of 0, the search for a trapped electron found only one that has at most a quarter of its orbital on any one atom, and whose depth this method can't give. Whatever that state's energy, the charges +1 and −1 cross 6.72 eV above the valence-band top and 0.74 eV below the conduction-band bottom, so the donor level is at least that deep. The charge of −1 may not be stable at all, since the state at a charge of 0 may lie lower.", "Counting from the valence-band top, the study from r²SCAN's energies, in HSE06's gap of 5.7 eV, has (+1/−1) unsettled at 5.51 eV.", "At a charge of +1, it has 8 O at 2.29 to 2.89 Å, where Sr had 8 O at 2.51 to 2.87 Å. At a charge of −1, it has 6 O at 2.22 to 2.59 Å, where Sr had 8 O at 2.51 to 2.87 Å, and lies 0.3 Å off the site."]}, "run_times": {"this_property": ["Our DFT code, r²SCAN DFPT permittivity and Born charges with their ground state (27 atoms, 24 k-points, 48-point k-mesh for the field's response in a reduced basis): 88 s on one H100 GPU.", "Our DFT code, RPA@r²SCAN dielectric matrix at one q-point with its ground state (27 atoms, 3 k-points, 1,618 empty bands, 150 eV screening cutoff): 2.8 min on 16 vCPUs (AMD EPYC).", "Our DFT code, DD-RSH-CAM single point (27 atoms, 15 k-points): 86 s on 16 vCPUs (Intel Xeon).", "Our DFT code, DD-RSH-CAM's screened stand-in single point with band energies (27 atoms, 15 k-points, bands at 3 k-points): 2.6 min on 16 vCPUs (Intel Xeon).", "Our DFT code, r²SCAN single point (27 atoms, 24 k-points): 18 s on 4 vCPUs (Intel Xeon).", "Our DFT code, HSE06 single point with band energies (27 atoms, 15 k-points, bands at 3 k-points): 6.9 min on 16 vCPUs (Intel Xeon).", "Our DFT code, r²SCAN single point with band energies (27 atoms, 50 k-points, bands at 4 k-points): 35 s on 16 vCPUs (Intel Xeon).", "Our DFT code, r²SCAN DFPT Γ-point phonons, permittivity and Born charges with their ground state (27 atoms, 24 k-points, 48-point k-mesh for the field's response in a reduced basis): 33 min on 16 vCPUs (Intel Xeon).", "pydefect, finite-size charge corrections, 20 runs: 2 to 5 s each on 4 vCPUs, summing to 56 s.", "Its runs, timed or not, include those on the perfect crystal, and the semilocal search for the defect's structures."]}}